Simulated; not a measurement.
{"formula": "Sr6InCr(BO3)6", "space_group": "R-3", "property": "phonon spectrum", "method": {"name": "harmonic phonons by finite displacements in r²SCAN+U", "program": "The DFT code for the forces and phonopy 4.13 for the interpolation, with our own scripts for the force constants and sums", "known_error": "In our tests of r²SCAN on magnetic insulators, mostly with a U, the highest optical frequency at Γ, without any longitudinal shift, was typically 1% from the measured one and at worst 35% (17 crystals), and the entropy, which lacks the spins' part, up to 22% too low (4)."}, "notes": ["The force constants are from frozen waves at 4 distinct wavevectors, on a superlattice that is at least 15 Å across.", "The LO–TO splitting is from Born charges and ε∞ found by perturbation theory with PBEsol+U, on the crystal as relaxed in PBEsol+U, with a U of 2.8 eV on Cr, so the longitudinal modes and the highest frequency are less sure than the rest.", "The optical frequencies at Γ are without the shift of the longitudinal modes.", "The sums over the modes are given whether or not the crystal survives to each temperature, and leave out anharmonicity, thermal expansion and the spins' part.", "An instability between the calculated wavevectors could be missed, as could a weak one to a uniform strain.", "The Debye temperature is that of a Debye spectrum with the same mean frequency, and can lie far from the usual one, which rests on the sound waves.", "The dispersion's lines are in the reciprocal axes of the conventional cell, and run from Γ up to the wave that doubles the primitive cell. A point with * is interpolated, which is least sure for the lowest branches, and can make a real mode imaginary. At ζ = 0 the longitudinal modes have their shift for that direction. Only the lowest and the highest modes are listed, and … stands for the rest.", "Wavevectors q are in the reciprocal axes of the conventional cell. After ≡ comes the shortest equivalent one.", "The remaining notes are on the crystal's structure and ground state.", "In our tests on oxides, the gap in r²SCAN with a U missed measured ones by 0.5 eV on average, and was about as often too wide as too narrow.", "r²SCAN+U can choose the wrong magnetic order, or give one to a crystal that really has none."], "caution": "The crystal's structure or ground state is in some doubt; see the notes after the results.", "values": {"has_imaginary_modes": false, "highest_frequency_cm-1": 1360, "optical_frequencies_at_gamma_cm-1": [101, 105, 108, 108, 109, 109, 120, 121, 121, 128, 137, 137, 153, 157, 157, 159, 162, 172, 172, 176, 192, 192, 206, 206, 210, 210, 212, 218, 218, 225, 233, 233, 247, 247, 248, 248, 257, 257, 283, 284, 285, 285, 304, 304, 305, 305, 312, 324, 324, 347, 351, 358, 358, 403, 407, 407, 434, 576, 576, 581, 581, 585, 587, 609, 613, 613, 615, 628, 628, 745, 745, 753, 760, 760, 765, 929, 933, 933, 936, 936, 941, 1195, 1200, 1200, 1220, 1220, 1287, 1287, 1292, 1292, 1293, 1306, 1319], "highest_longitudinal_frequency_at_gamma_cm-1": 1344, "frequencies_at_zone_boundary_cm-1": {"q = (1/2, 0, 1/2)": [68, 76, 77, 84, 100, 102, 103, 110, 119, 123, 123, 124, 127, 133, 140, 143, 148, 150, 157, 161, 168, 176, 180, 187, 191, 195, 206, 209, 213, 219, 220, 221, 226, 227, 234, 236, 248, 248, 256, 257, 267, 280, 280, 285, 296, 302, 305, 312, 315, 317, 324, 328, 358, 361, 370, 375, 405, 408, 410, 435, 575, 576, 580, 582, 586, 592, 608, 611, 618, 623, 624, 627, 745, 749, 755, 761, 764, 765, 929, 932, 934, 935, 938, 940, 1202, 1205, 1211, 1217, 1257, 1261, 1278, 1290, 1300, 1311, 1321, 1354], "q = (0, 1/2, 1) ≡ (1/2, 1/2, 0)": [74, 83, 84, 88, 96, 99, 106, 108, 114, 119, 120, 122, 126, 137, 140, 145, 146, 148, 151, 165, 169, 178, 182, 185, 188, 189, 196, 200, 207, 213, 222, 228, 232, 236, 239, 244, 246, 256, 259, 271, 272, 274, 280, 285, 289, 298, 302, 305, 313, 323, 328, 342, 347, 358, 364, 368, 396, 408, 425, 433, 572, 579, 580, 584, 591, 591, 609, 615, 616, 619, 622, 626, 744, 748, 755, 763, 764, 771, 930, 930, 933, 937, 939, 940, 1196, 1201, 1202, 1213, 1219, 1273, 1284, 1289, 1299, 1317, 1327, 1355], "q = (0, 0, 3/2) ≡ (0, 1, 1/2)": [78, 78, 88, 97, 97, 99, 108, 110, 110, 111, 111, 118, 129, 129, 145, 145, 150, 153, 153, 160, 177, 177, 181, 182, 191, 198, 198, 206, 206, 214, 221, 228, 228, 235, 235, 246, 246, 248, 248, 251, 260, 274, 289, 289, 298, 303, 303, 323, 323, 323, 325, 325, 358, 365, 366, 366, 397, 406, 406, 441, 576, 576, 583, 583, 591, 594, 610, 610, 616, 621, 621, 625, 746, 746, 754, 765, 767, 767, 930, 931, 931, 938, 940, 940, 1202, 1202, 1214, 1214, 1230, 1242, 1283, 1283, 1309, 1327, 1327, 1351]}, "dispersion_cm-1": {"(ζ, 0, 0)": {"ζ = 0": [0, 0, 0, 101, 105, 107, 107, 109, 112, 120, 121, 122, 128, 137, 137, 153, 157, 159, 162, "…", 1292, 1293, 1306, 1319, 1344], "ζ = 3/4*": [70, 79, 94, 96, 99, 100, 104, 108, 112, 114, 118, 119, 129, 131, 137, "…", 1285, 1305, 1314, 1326, 1355], "ζ = 3/2": [74, 83, 84, 88, 96, 99, 106, 108, 114, 119, 120, 122, 126, 137, 140, "…", 1289, 1299, 1317, 1327, 1355]}, "(ζ, ζ, 0)": {"ζ = 0": [0, 0, 0, 101, 105, 107, 107, 109, 112, 120, 121, 122, 128, 137, 137, 153, 157, 159, 162, "…", 1292, 1293, 1306, 1319, 1344], "ζ = 1/3*": [55, 60, 93, 97, 100, 102, 102, 109, 110, 118, 121, 123, 124, 128, 135, "…", 1288, 1299, 1312, 1329, 1351], "ζ = 1/2": [74, 83, 84, 88, 96, 99, 106, 108, 114, 119, 120, 122, 126, 137, 140, "…", 1289, 1299, 1317, 1327, 1355]}, "(0, 0, ζ)": {"ζ = 0": [0, 0, 0, 101, 107, 107, 109, 109, 109, 120, 121, 121, 132, 137, 137, 153, 157, 157, 159, 163, 172, 172, 186, "…", 1290, 1292, 1292, 1293, 1319, 1336], "ζ = 3/4*": [84, 84, 92, 92, 93, 98, 99, 99, 104, 121, 121, 122, 136, 136, 144, 148, 148, 155, 160, 164, 164, 169, "…", 1280, 1280, 1287, 1305, 1314, 1314, 1360], "ζ = 3/2": [78, 78, 88, 97, 97, 99, 108, 110, 110, 111, 111, 118, 129, 129, 145, 145, 150, 153, 153, 160, 177, 177, 181, "…", 1242, 1283, 1283, 1309, 1327, 1327, 1351]}}, "density_of_states": {"bin_width_cm-1": 100, "percent_of_modes": [6, 22, 20, 11, 4, 6, 6, 6, 0, 6, 0, 0, 8, 4]}, "mean_frequency_cm-1": 479, "mean_frequency_by_element_cm-1": {"Sr": 139, "In": 170, "Cr": 326, "B": 898, "O": 478}, "debye_temperature_of_the_mean_frequency_K": 918, "widest_gap_cm-1": 253, "branch_groups": [{"branches": 60, "range_cm-1": [0, 441], "kinetic_energy_percent": {"O": 54, "Sr": 30}}, {"branches": 6, "range_cm-1": [572, 594], "kinetic_energy_percent": {"O": 91}}, {"branches": 6, "range_cm-1": [606, 630], "kinetic_energy_percent": {"O": 88}}, {"branches": 6, "range_cm-1": [744, 771], "kinetic_energy_percent": {"B": 76, "O": 24}}, {"branches": 6, "range_cm-1": [928, 942], "kinetic_energy_percent": {"O": 99}}, {"branches": 12, "range_cm-1": [1195, 1360], "kinetic_energy_percent": {"B": 73, "O": 27}}], "zero_point_energy_meV_per_atom": 89.0, "vibrational_free_energy_meV_per_atom": {"50 K": 89, "100 K": 87, "200 K": 79, "298 K": 64, "600 K": -15, "1000 K": -171}, "vibrational_entropy_J_per_K_mol_atoms": {"50 K": 1.1, "100 K": 4.6, "200 K": 11.9, "298 K": 18.0, "600 K": 31.5, "1000 K": 43.0}, "isochoric_heat_capacity_J_per_K_mol_atoms": {"50 K": 2.7, "100 K": 7.6, "200 K": 13.5, "298 K": 16.8, "600 K": 21.5, "1000 K": 23.5}, "isochoric_specific_heat_at_298_K_J_per_g_K": 0.514, "mean_on_site_force_constant_N_per_m": {"Sr": 119, "In": 263, "Cr": 386, "B": 615, "O": 306}, "rms_displacement_along_one_axis_at_298_K_Å": {"Sr": 0.081, "In": 0.068, "Cr": 0.063, "B": 0.074, "O": 0.087}, "rms_displacement_along_one_axis_at_0_K_Å": {"Sr": 0.04, "In": 0.033, "Cr": 0.036, "B": 0.052, "O": 0.058}, "rms_displacement_by_axis_at_298_K_Å": {"Sr": {"c": 0.08, "perpendicular to c": 0.082}, "In": {"c": 0.065, "perpendicular to c": 0.07}, "Cr": {"c": 0.058, "perpendicular to c": 0.066}, "B": {"c": 0.071, "perpendicular to c": 0.076}, "O": {"c": 0.081, "perpendicular to c": 0.09}}}, "structure": {"cell": {"a": 12.094, "c": 9.091}, "sites": [["Sr", "18f", 0.0408, 0.472, 0.3052], ["In", "3a", 0, 0, 0], ["Cr", "3b", 0, 0, 0.5], ["B", "18f", 0.0563, 0.1894, 0.2378], ["O", "18f", 0.0092, 0.2639, 0.1877], ["O", "18f", 0.0286, 0.8737, 0.1463], ["O", "18f", 0.0454, 0.1576, 0.3855]], "relaxed_in": "r²SCAN+U (U = 1 eV on Cr)", "starting_structure": "a calculated one from the Materials Cloud three-dimensional crystals database, as copied in the data set Massive Atomic Diversity"}, "ground_state": {"method": "r²SCAN+U", "program": "dft", "energy_above_hull_meV_per_atom": 0, "magnetic_order": "ferromagnetic", "kind_of_order_is_decided_in_this_method": false}, "notes_on_the_results": {"notes": ["The zone's boundary is listed only where a wave doubles the cell. The softest mode there has 69% of its kinetic energy on Sr and 20% on O. Sr moves furthest.", "The forces are those of its calculated ferromagnetic order at 0 K.", "The remaining notes are on the crystal's structure and ground state.", "The magnetic order is undecided, since the lowest states are too close to rank with confidence. The spins lie 7.6 Å or more apart and hardly couple, so they would be paramagnetic at all but the lowest temperatures.", "The gap depends on the order: in r²SCAN+U and on the same k-points, another state, with opposed spins and no net moment, has a gap that is 0.09 eV wider."]}, "run_times": {"this_property": ["r²SCAN+U single point, 150 runs (spin-polarised): from 16 s (32 atoms, 32 k-points) to 1.7 min (64 atoms, 16 k-points) on 16 vCPUs, summing to 2.0 h.", "PBEsol+U single point (32 atoms, 3×3×3 k-mesh, spin-polarised): 14 s on 4 vCPUs (AMD EPYC).", "PBEsol+U single point (32 atoms, 100 k-points, spin-polarised): 16 s on 16 vCPUs (AMD EPYC).", "PBEsol+U relaxation (32 atoms, 3×3×3 k-mesh, spin-polarised, 6 steps): 12 s on 16 vCPUs (AMD EPYC).", "PBEsol+U single point with band energies, 2 runs (32 atoms, 100 k-points, spin-polarised): 26 s (bands at 60 k-points) and 27 s (bands at 51 k-points) on 16 vCPUs (AMD EPYC).", "PBEsol+U DFPT permittivity and Born charges with their ground state (32 atoms, 3×3×3 k-mesh, 4×4×4 k-mesh for the field's response in a reduced basis, spin-polarised): 3.6 min on 16 vCPUs (AMD EPYC).", "phonopy, phonon spectrum and thermal properties from given force constants (32 atoms): 9 s on 4 vCPUs (AMD EPYC).", "phonopy, phonon density of states from given force constants (32 atoms): 4 s on 4 vCPUs (AMD EPYC).", "phonopy, phonon dispersion from given force constants (32 atoms): 2 s on 4 vCPUs (AMD EPYC).", "Together these used 34 vCPU-hours."]}}